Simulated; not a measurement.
{"formula": "Cr2Al", "space_group": "I4/mmm", "property": "vacancy", "of": {"defect": "Cr vacancy", "charge": 0}, "method": {"name": "r²SCAN supercell, relaxed in a fixed cell", "program": "dft", "known_error": "In 25 pure metals the vacancy's energy was 0.3 eV from the measured one on average and up to 1.1 eV off; no alloy or metallic compound was checked, and of magnetic compounds only two oxides, whose O vacancies were 0.3 and 0.9 eV too high."}, "notes": ["It is in an antiferromagnetic supercell of 60 atoms that repeats every 9.5 Å.", "In the compound the chemical potential of Cr is at most its element's, and wherever it is lower, the vacancy costs less by as much.", "The remaining notes are on the crystal's structure and ground state.", "r²SCAN puts the magnetic metals Cr, Fe and Co too low in energy beside many of their compounds, so one that has been made can seem unstable, most of all where that element is among its competing phases.", "r²SCAN can give a metal moments that are too large, or that the real one lacks, and can choose the wrong order."], "caution": "Some of these results are doubtful; see the notes after them.", "structure": {"cell": {"a": 3.01, "c": 8.852}, "sites": [["Cr", "4e", 0, 0, 0.3253], ["Al", "2a", 0, 0, 0]], "relaxed_in": "r²SCAN", "starting_structure": "a calculated one from the Materials Project"}, "values": {"formation_energy_with_its_atom_put_in_its_element_eV": 1.66, "the_same_with_no_atom_moved_eV": 1.99, "element_as": "antiferromagnetic bcc Cr (space group Im-3m)", "change_of_net_moment_muB": 3.3}, "ground_state": {"method": "r²SCAN", "program": "dft", "energy_above_hull_meV_per_atom": 15, "magnetic_order": "antiferromagnetic"}, "notes_on_the_results": {"notes": ["Relaxing moves the nearest atoms: 8 Cr by 0.01 Å inwards on average; 5 Al by between 0.14 Å inwards and 0.03 Å outwards.", "The defect shifts the Fermi level of so small a cell, so the energy can lie 0.5 eV above a lone defect's.", "A learned potential (PET-OMat) gave DFT its first guess, and found no other low minimum by pushing the atoms around this vacancy."]}, "run_times": {"this_property": ["The learned potential PET-OMat, relaxations of a supercell with a vacancy (59 atoms, 1 defect position): 28 s on 16 vCPUs (Intel Xeon).", "r²SCAN relaxation in a fixed cell, 2 runs (3×3×3 k-mesh, spin-polarised, 4 steps): 2.4 min (59 atoms) and 2.4 min (60 atoms) on 16 vCPUs (Intel Xeon).", "r²SCAN single point, 2 runs (6 atoms, spin-polarised): 9 s (270 k-points) and 37 s (1,800 k-points) on 4 vCPUs (AMD EPYC).", "r²SCAN single point, 2 runs (59 atoms, spin-polarised): 97 s (3×3×3 k-mesh) and 8.5 min (180 k-points) on 16 vCPUs (Intel Xeon).", "Together these used 4.1 vCPU-hours.", "Its runs, timed or not, include those on the perfect crystal, but not any shared ones behind its element's energy."]}}